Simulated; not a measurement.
{"material": "amorphous SiO₂/largely crystalline HfO₂ with an oxide layer of 75% P and 25% La", "family": "dipole layers between amorphous silica and largely crystalline hafnia", "design": {"dopant": "La", "codopant": "P", "share": 75}, "added_cations_1e14_per_cm2": {"La": 1.81, "P": 5.44}, "method": "Learned potentials made this structure. NEP89 quenched the two films, and PET-MAD relaxed them, and then, with every mass set to 25 u, melted the middle of the stack at 5000 K, held it at 3200 K for 4.5 ps, cooled it to 1400 K in 9 ps and then to 100 K, and relaxed it. r²SCAN at 500 eV (PAW, Γ point, dipole correction) then relaxed it for up to 12 steps, towards 0.12 eV/Å. Atoms tagged 0 stayed where the potentials put them, and those tagged 2 moved as one body. The undoped stacks' and crystalline oxides' values were calculated beforehand in the DFT code, with the same PAW files. A threshold shift is the vacuum step of a blank, which is the same stack with a layer of HfO₂, less this stack's. In trials with P alone, no chain of bonds joined the silica to the hafnia in 3 of 16 cells. The shift of such a cell is that of two separate faces with the oxide between them, and not of a bonded gate stack.", "check_against_measurements": "This method missed its check: for six elements, differences between mean shifts were 0.32 V off, where 0.25 was allowed and predicting no change gives 0.44. That supports a large change's direction, and not its size. The other quantities are unchecked. No measured shift was compared for P.", "limits": "There is no silicon channel, gate metal or fixed charge, and the layer was put at the interface by hand. The potentials have no explicit long-range electrostatics. PET-MAD's energies favour large dipoles more than r²SCAN's do, so it probably exaggerates differences between layers. The slab's free faces can set its gap. The melt's height is fixed by an assumed volume for each oxide, which the added thickness mostly repeats.", "note": "This is one small glass. Its step scatters from glass to glass by 0.6 to 1.2 V, depending on the layer, so only the mean of many is a prediction. A state's shares are as the DFT code divides it among the atoms, and another division would give other shares.", "zero_of_the_shifts": "The blank only adds HfO₂ to HfO₂, which should shift nothing, yet its vacuum step lies 0.26 ± 0.05 V from that of the stack with no layer, for an unknown cause. So the zero of these shifts is unsure by about that much, and those from the blank were mostly more negative than the measured ones.", "threshold_shift_of_all_cells_V": {"mean": -0.51, "standard_error": 0.103, "cells": 127, "mean_from_the_stack_with_no_layer": -0.246}, "r2SCAN": {"vacuum_step_hafnia_less_silica_eV": -1.442, "slab_gap_eV": 4.241, "highest_filled_state_shares": {"O": 0.94, "Si": 0.0, "Hf": 0.05, "La": 0.0, "P": 0.0}, "lowest_empty_state_shares": {"O": 0.4, "Si": 0.0, "Hf": 0.59, "La": 0.0, "P": 0.0}, "threshold_shift_V": -0.502, "largest_force_left_eV_per_angstrom": 0.045, "dopants": {"La": {"effective_coordination_number": 6.11, "oxygen_bond_angstrom": 2.468, "share_of_its_oxygens_on_Si": 0.33, "share_of_its_oxygens_on_Hf": 0.25}, "P": {"effective_coordination_number": 3.92, "oxygen_bond_angstrom": 1.535, "share_of_its_oxygens_on_Si": 0.0, "share_of_its_oxygens_on_Hf": 0.74}}, "Si_O_Si_bridges": 47, "oxygens_on_one_Si": 2, "O_O_bonds": 0}, "structure_from_the_learned_potentials": {"cell_angstrom": [10.5, 10.5, 30.0], "elements": "O O O O O Si Si O Si Si Si Si O O O O O O Si O O O Si O Si Si O Si Si O O O O O O Si O O O O Si O O O O Si Si Si O O O Si Si Si O O O O O O O Si O O O Si O O Si Si O O Hf Hf O Hf Hf O Hf O O O O O Hf O O O O Hf O O Hf Hf Hf Hf Hf O Hf O O Hf Hf O O O O O O O O Hf O O Hf O Hf O O O O O Hf O O Hf O O O O O Hf O O O O Hf O Hf O O O Hf O O O La O O O O P P O O O P O O P La P O O O O P O O O", "tags": "11100010101011010011110001001100010111001110101101010011110111000111000021212112221112111112212111112221211122222222222121111112212221112112122211111111111111111111111111", "positions_angstrom": [[7.344, 0.588, 9.775], [1.245, 7.914, 9.593], [9.75, 8.5, 12.614], [3.056, 2.138, 5.21], [9.836, 2.84, 7.502], [6.588, 8.017, 8.459], [9.518, 6.962, 12.165], [6.633, 6.939, 7.255], [2.783, 8.232, 9.231], [5.746, 5.693, 6.767], [6.02, 3.622, 11.22], [9.728, 3.36, 5.948], [9.393, 9.551, 10.264], [3.38, 1.663, 13.197], [7.892, 8.933, 8.304], [2.685, 0.539, 11.009], [4.562, 0.267, 6.377], [6.863, 2.815, 7.442], [6.632, 6.595, 11.339], [1.288, 2.593, 11.946], [7.166, 2.517, 11.614], [6.565, 7.5, 10.0], [1.737, 2.535, 6.043], [1.404, 1.349, 7.119], [3.181, 6.99, 6.622], [0.672, 6.409, 9.834], [0.522, 5.616, 8.451], [4.098, 9.515, 7.243], [9.44, 9.883, 11.842], [3.82, 9.404, 12.778], [2.936, 9.624, 8.395], [5.341, 8.984, 8.133], [10.031, 4.957, 6.073], [0.226, 0.33, 12.0], [1.696, 6.51, 6.221], [1.199, 1.232, 11.074], [3.66, 8.108, 10.571], [2.86, 6.864, 12.883], [3.284, 7.019, 8.257], [5.412, 4.876, 8.128], [3.842, 0.453, 12.18], [0.601, 1.585, 9.618], [5.042, 3.906, 12.446], [1.871, 3.975, 6.812], [7.369, 7.523, 16.701], [6.883, 3.196, 5.848], [1.707, 5.714, 12.506], [2.098, 2.712, 13.347], [3.531, 8.483, 6.121], [1.43, 2.457, 14.764], [0.426, 2.668, 5.087], [3.911, 7.915, 12.14], [5.512, 3.273, 8.242], [0.095, 1.511, 8.075], [9.761, 6.602, 10.591], [6.652, 5.07, 10.837], [1.665, 5.617, 10.881], [2.349, 4.395, 13.27], [6.562, 4.777, 5.718], [5.38, 0.604, 11.659], [8.014, 0.074, 12.243], [8.505, 10.17, 9.077], [9.449, 0.382, 7.977], [4.343, 6.039, 6.042], [8.344, 2.953, 5.24], [6.952, 0.934, 11.334], [5.412, 2.976, 9.825], [5.331, 7.055, 12.295], [0.892, 5.282, 6.913], [4.426, 1.811, 6.0], [4.299, 2.592, 7.424], [5.72, 2.302, 5.152], [7.456, 1.809, 24.483], [0.363, 8.253, 20.806], [2.203, 0.666, 24.902], [0.105, 2.69, 20.581], [3.955, 1.816, 24.482], [9.479, 6.902, 20.733], [7.507, 0.236, 20.5], [2.2, 5.919, 24.91], [0.453, 3.069, 22.903], [9.203, 8.359, 24.851], [5.622, 7.069, 21.115], [2.902, 4.594, 20.813], [4.128, 2.707, 20.697], [5.708, 0.665, 24.905], [1.167, 8.42, 15.865], [7.406, 8.877, 19.308], [2.278, 9.438, 21.252], [7.645, 7.52, 20.884], [0.433, 9.518, 19.382], [0.451, 5.594, 23.095], [3.951, 7.069, 24.48], [4.895, 2.299, 17.628], [9.204, 9.727, 23.373], [0.633, 1.912, 16.554], [5.423, 5.64, 19.603], [6.174, 1.846, 20.496], [7.692, 9.387, 17.356], [4.795, 3.757, 19.071], [9.201, 5.917, 24.913], [0.452, 1.812, 24.483], [5.704, 9.73, 23.377], [5.739, 9.738, 21.218], [5.703, 5.921, 24.909], [1.168, 3.886, 16.963], [6.779, 5.424, 15.272], [2.032, 1.878, 20.927], [7.456, 0.344, 23.085], [5.702, 3.108, 24.857], [9.204, 3.104, 24.865], [2.202, 9.733, 23.373], [2.2, 8.36, 24.846], [0.452, 8.32, 22.893], [7.454, 7.066, 24.482], [0.452, 0.347, 23.087], [9.203, 4.476, 23.39], [7.462, 3.067, 22.904], [5.699, 8.362, 24.852], [3.411, 9.498, 18.988], [3.954, 8.321, 22.894], [6.113, 5.61, 17.677], [1.947, 0.308, 19.455], [5.599, 4.225, 21.322], [9.63, 9.291, 17.035], [7.528, 3.541, 20.773], [9.291, 4.162, 21.381], [7.458, 8.316, 22.895], [3.952, 5.594, 23.097], [7.369, 5.552, 20.042], [3.956, 0.347, 23.089], [5.703, 4.482, 23.387], [2.205, 3.107, 24.857], [4.316, 7.217, 19.038], [1.468, 0.033, 17.173], [6.848, 10.132, 15.592], [0.451, 7.068, 24.479], [8.885, 1.642, 20.966], [4.171, 8.526, 20.623], [9.202, 0.66, 24.903], [8.977, 9.429, 21.302], [7.455, 5.593, 23.096], [2.2, 4.48, 23.386], [3.955, 3.069, 22.9], [5.627, 0.156, 17.583], [9.163, 2.227, 16.698], [4.636, 5.111, 14.278], [7.918, 6.737, 12.331], [0.048, 0.26, 15.298], [1.792, 6.758, 20.216], [8.088, 0.79, 18.463], [6.378, 6.378, 16.389], [8.215, 2.258, 17.889], [0.609, 1.83, 18.739], [5.044, 6.996, 15.886], [5.042, 1.544, 15.665], [2.469, 4.631, 16.916], [4.324, 9.642, 15.633], [3.652, 3.669, 16.625], [0.437, 9.659, 16.276], [3.266, 8.117, 17.053], [1.933, 5.289, 19.827], [0.672, 4.502, 19.712], [2.64, 5.3, 18.382], [3.652, 1.585, 19.001], [8.678, 3.203, 18.99], [5.429, 0.091, 16.009], [6.849, 2.713, 17.429], [0.183, 6.102, 12.969], [2.609, 5.787, 15.968]]}, "structure_after_r2SCAN": {"cell_angstrom": [10.5, 10.5, 30.0], "elements": "O O O O O Si Si O Si Si Si Si O O O O O O Si O O O Si O Si Si O Si Si O O O O O O Si O O O O Si O O O O Si Si Si O O O Si Si Si O O O O O O O Si O O O Si O O Si Si O O Hf Hf O Hf Hf O Hf O O O O O Hf O O O O Hf O O Hf Hf Hf Hf Hf O Hf O O Hf Hf O O O O O O O O Hf O O Hf O Hf O O O O O Hf O O Hf O O O O O Hf O O O O Hf O Hf O O O Hf O O O La O O O O P P O O O P O O P La P O O O O P O O O", "tags": "11100010101011010011110001001100010111001110101101010011110111000111000021212112221112111112212111112221211122222222222121111112212221112112122211111111111111111111111111", "positions_angstrom": [[7.379, 0.608, 9.761], [1.244, 7.926, 9.584], [9.776, 8.51, 12.601], [3.056, 2.138, 5.21], [9.836, 2.84, 7.502], [6.588, 8.017, 8.459], [9.54, 6.972, 12.16], [6.633, 6.939, 7.255], [2.781, 8.234, 9.222], [5.746, 5.693, 6.767], [6.04, 3.63, 11.207], [9.728, 3.36, 5.948], [9.413, 9.549, 10.256], [3.471, 1.681, 13.096], [7.892, 8.933, 8.304], [2.715, 0.531, 10.951], [4.562, 0.267, 6.377], [6.863, 2.815, 7.442], [6.662, 6.595, 11.325], [1.343, 2.6, 11.915], [7.179, 2.525, 11.609], [6.582, 7.501, 9.992], [1.737, 2.535, 6.043], [1.404, 1.349, 7.119], [3.181, 6.99, 6.622], [0.674, 6.42, 9.825], [0.522, 5.616, 8.451], [4.098, 9.515, 7.243], [9.476, 9.895, 11.83], [3.853, 9.417, 12.734], [2.936, 9.624, 8.395], [5.341, 8.984, 8.133], [10.031, 4.957, 6.073], [0.269, 0.332, 11.98], [1.696, 6.51, 6.221], [1.236, 1.235, 11.052], [3.688, 8.119, 10.535], [2.874, 6.911, 12.829], [3.284, 7.019, 8.257], [5.412, 4.876, 8.128], [3.886, 0.448, 12.108], [0.603, 1.594, 9.612], [5.055, 3.934, 12.418], [1.871, 3.975, 6.812], [7.401, 7.874, 16.442], [6.883, 3.196, 5.848], [1.74, 5.749, 12.468], [2.23, 2.76, 13.261], [3.531, 8.483, 6.121], [1.666, 2.563, 14.726], [0.426, 2.668, 5.087], [3.94, 7.934, 12.099], [5.512, 3.273, 8.242], [0.095, 1.511, 8.075], [9.767, 6.614, 10.583], [6.69, 5.071, 10.823], [1.686, 5.635, 10.847], [2.426, 4.44, 13.178], [6.562, 4.777, 5.718], [5.424, 0.574, 11.592], [8.053, 0.091, 12.226], [8.518, 10.163, 9.075], [9.449, 0.382, 7.977], [4.343, 6.039, 6.042], [8.344, 2.953, 5.24], [6.99, 0.943, 11.318], [5.418, 2.98, 9.823], [5.354, 7.069, 12.261], [0.892, 5.282, 6.913], [4.426, 1.811, 6.0], [4.299, 2.592, 7.424], [5.72, 2.302, 5.152], [7.594, 2.116, 24.29], [0.477, 8.539, 20.622], [2.341, 0.973, 24.71], [0.237, 2.987, 20.419], [4.093, 2.123, 24.29], [9.593, 7.204, 20.545], [7.639, 0.551, 20.288], [2.338, 6.226, 24.718], [0.591, 3.376, 22.711], [9.341, 8.666, 24.659], [5.756, 7.384, 20.918], [3.042, 4.918, 20.612], [4.262, 3.012, 20.521], [5.846, 0.972, 24.713], [1.265, 8.697, 15.636], [7.531, 9.192, 19.095], [2.417, 9.746, 21.063], [7.767, 7.841, 20.687], [0.565, 9.807, 19.208], [0.589, 5.901, 22.903], [4.089, 7.376, 24.287], [4.997, 2.593, 17.466], [9.342, 10.034, 23.181], [0.719, 2.152, 16.444], [5.539, 5.944, 19.416], [6.301, 2.156, 20.297], [7.814, 9.693, 17.146], [4.915, 4.06, 18.88], [9.339, 6.224, 24.72], [0.59, 2.119, 24.29], [5.842, 10.037, 23.184], [5.884, 10.038, 21.026], [5.841, 6.228, 24.717], [1.24, 4.147, 16.803], [6.871, 5.703, 15.1], [2.161, 2.18, 20.762], [7.594, 0.651, 22.892], [5.84, 3.414, 24.664], [9.342, 3.411, 24.673], [2.34, 10.04, 23.181], [2.338, 8.667, 24.653], [0.59, 8.627, 22.7], [7.592, 7.373, 24.29], [0.59, 0.654, 22.895], [9.341, 4.783, 23.198], [7.6, 3.374, 22.711], [5.837, 8.669, 24.659], [3.56, 9.808, 18.8], [4.092, 8.628, 22.701], [6.255, 5.948, 17.507], [2.086, 0.585, 19.304], [5.722, 4.535, 21.13], [9.752, 9.48, 16.906], [7.663, 3.865, 20.574], [9.423, 4.465, 21.191], [7.596, 8.623, 22.703], [4.09, 5.9, 22.904], [7.486, 5.863, 19.853], [4.094, 0.654, 22.897], [5.841, 4.788, 23.195], [2.343, 3.414, 24.665], [4.398, 7.499, 18.868], [1.573, 0.258, 17.002], [6.987, 10.51, 15.406], [0.589, 7.375, 24.287], [9.019, 1.945, 20.761], [4.307, 8.83, 20.428], [9.34, 0.968, 24.711], [9.1, 9.731, 21.105], [7.593, 5.9, 22.903], [2.338, 4.787, 23.194], [4.093, 3.376, 22.708], [5.744, 0.464, 17.407], [9.265, 2.58, 16.499], [4.704, 5.215, 14.221], [7.939, 6.752, 12.321], [0.052, 0.516, 15.186], [1.89, 7.054, 20.016], [8.215, 1.112, 18.248], [6.456, 6.68, 16.188], [8.316, 2.587, 17.685], [0.734, 2.098, 18.576], [5.081, 7.215, 15.71], [5.131, 1.86, 15.497], [2.525, 4.909, 16.726], [4.487, 9.931, 15.46], [3.736, 3.966, 16.462], [0.522, 9.904, 16.111], [3.351, 8.421, 16.866], [2.05, 5.588, 19.633], [0.801, 4.783, 19.535], [2.726, 5.604, 18.179], [3.773, 1.88, 18.841], [8.775, 3.521, 18.794], [5.558, 0.415, 15.832], [6.943, 3.032, 17.237], [0.216, 6.112, 12.948], [2.637, 6.043, 15.755]]}, "run_times": ["melt and quench of 2 cells with the learned potential PET-MAD, 64 runs (170 atoms): 2,454 to 5,757 s each on 4 vCPUs (AMD EPYC, Intel Xeon).", "r²SCAN relaxation, 128 runs (170 atoms): 108 to 1,222 s each on 16 vCPUs (AMD EPYC, Intel Xeon).", "HSE06 single point, 4 runs (170 atoms): 408 to 921 s each on 16 vCPUs (AMD EPYC, Intel Xeon)."]}